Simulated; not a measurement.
{"formula": "Sr3As4", "space_group": "Fdd2", "property": "self-trapping of a carrier as a small polaron", "of": {"carrier": "electron"}, "method": {"name": "r²SCAN+rVV10 supercell at one k-point, searched from several distortions in PBEsol, with the carrier's self-interaction avoided by taking its energy from an orbital of the distorted, neutral cell and its forces from a run with a twentieth of it, and corrected for the cell's size", "program": "VASP 6.6.1, with our DFT code for the permittivities, and pydefect 0.10.1 for the correction", "known_error": "In 34 cases in oxides and halides, of which only three were free holes, it agreed with measurement on whether a carrier traps itself."}, "notes": ["A starting distortion around a single atom was calculated for Sr, and for no other element."], "caution": "The crystal's structure or ground state is in some doubt; see the notes after the results.", "values": {"trapping_energy_eV": 0.0}, "structure": {"cell": {"a": 14.845, "b": 17.854, "c": 5.975}, "sites": [["Sr", "8a", 0, 0, 0], ["Sr", "16b", 0.002, 0.1672, 0.4745], ["As", "16b", 0.0859, 0.3299, 0.4811], ["As", "16b", 0.0859, 0.4978, 0.001]], "relaxed_in": "r²SCAN+rVV10", "starting_structure": "a measured one from the Crystallography Open Database"}, "ground_state": {"method": "r²SCAN+rVV10", "program": "our DFT code", "energy_above_hull_meV_per_atom": 0, "magnetic_order": "none"}, "notes_on_the_results": {"notes": ["The supercell has 56 atoms, and its images lie 12.0 Å apart. In that cell, at one mean-value k-point, away from Γ, VASP relaxed four starting distortions with PBEsol, in which none bound the electron, and then the likeliest of them with r²SCAN+rVV10. In r²SCAN+rVV10, at that k-point, the undistorted cell's lowest empty orbital is 61% on As and 39% on Sr, counting only what lies within spheres about the atoms, which would miss much of it if it is s-like.", "No self-trapped electron was found. Held on a bonded pair of As that were 2.48 Å apart, it costs 0.37 eV more than a free electron at the conduction-band bottom, and is on the verge of spreading out. So the trapping energy is given as 0. A large polaron, wider than the cell, isn't ruled out.", "The remaining notes are on the crystal's structure and ground state.", "At its size, the gap in r²SCAN+rVV10 is typically 20 to 40% too narrow, by our tests, and can be under half the real one."]}, "run_times": {"this_property": ["Our DFT code, r²SCAN single point, 2 runs (14 atoms): 14 s (24 k-points) and 41 s (160 k-points) on 4 vCPUs (AMD EPYC).", "Our DFT code, r²SCAN single point with band energies (14 atoms, 81 k-points, bands at 89 k-points): 86 s on 16 vCPUs (Intel Xeon).", "Our DFT code, r²SCAN single point with band energies (14 atoms, 81 k-points, bands at 18 k-points): 38 s on 4 vCPUs (AMD EPYC).", "Our DFT code, r²SCAN DFPT Γ-point phonons, permittivity and Born charges with their ground state (14 atoms, 81 k-points, further k-points of its own for the field's response): 3.0 min on 16 vCPUs (AMD EPYC).", "pydefect, finite-size charge corrections: 2 s on 4 vCPUs (Intel Xeon)."]}}